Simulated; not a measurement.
{"formula": "V3S4", "space_group": "P6_3/m", "property": "orbital make-up of the electronic states", "method": {"name": "r²SCAN, with Löwdin's projections of the states", "program": "our DFT code", "known_error": "In our tests on 61 crystals, our DFT code and VASP agreed within 0.05 eV on a centre and 1 point on a share nine times in ten, but another choice of orbitals often changes a share by 10 to 60% of itself, and typically moves a centre by 0.1 eV, or by 0.3 for an early metal's d and 0.7 for a metal's p."}, "notes": ["Our DFT code projects the states on free atoms' orbitals, made orthogonal by Löwdin's method, and our own script averages over energy, so counts and shares are approximate.", "A shell's centre is the mean energy of the middle 80% of its filled states, over all its element's atoms, and its marks are the means around their 10% and 90% points. Its count includes its share of the bonds, so a formally empty shell has one too.", "Energies are from the Fermi level, and states are counted down to −17 eV. A shell may have gaps between its marks, so its centre is a mean and needn't be a level. Weight in a distant band can pull a mark far out, and the centre too.", "Densities of states are of both spins, and are converged to about 5%, except beside narrow peaks and in dips. Those at the Fermi level are averaged over about 0.1 eV, so beside a steep edge they take in its tail.", "The rest of the states lies in shells that aren't named, such as most elements' outer s, or in no orbital, as between the atoms. Most metals' empty p shells aren't projected on, so their neighbours' counts and shares take in part of that weight.", "The remaining notes are on the crystal's structure and ground state.", "A real form can lie above another if it is made at high pressure or temperature. DFT can also misrank two forms, as r²SCAN puts rutile above anatase, and hcp Co above bcc.", "r²SCAN can give a metal moments that are too large, or that the real one lacks, and can choose the wrong order.", "r²SCAN's large moments on V made several metals' volumes over 5% too large in our tests."], "caution": "The crystal's structure or ground state is in some doubt; see the notes after the results.", "values": {"filled_shells": {"V 3d": {"electrons_per_atom": 3.8, "centre_eV": -2.22, "lower_mark_eV": -6.1, "upper_mark_eV": -0.4}, "S 3p": {"electrons_per_atom": 4.7, "centre_eV": -4.03, "lower_mark_eV": -6.1, "upper_mark_eV": -2.1}}, "states_at_the_fermi_level_per_eV_per_atom": 0.15, "mean_states_per_eV_per_atom_in_ranges_from_the_fermi_level": {"−1.5 to 0 eV": 0.66, "−0.3 to 0 eV": 0.56, "0 to 0.3 eV": 0.23, "0 to 1.5 eV": 0.46}, "shares_at_the_fermi_level_percent": {"V 3d": 79, "S 3p": 18, "the rest": 2}, "states_at_the_fermi_level_per_eV_per_atom_of_its_element": {"V 3d": 0.28, "S 3p": 0.049}}, "structure": {"cell": {"a": 9.297, "c": 3.442}, "sites": [["V", "6h", 0.4857, 0.1306, 0.25], ["S", "2c", "1/3", "2/3", 0.25], ["S", "6h", 0.3551, 0.3091, 0.25]], "relaxed_in": "r²SCAN", "starting_structure": "a measured one from the Crystallography Open Database"}, "ground_state": {"method": "r²SCAN", "program": "our DFT code", "energy_above_hull_meV_per_atom": 47, "magnetic_order": "antiferromagnetic"}, "notes_on_the_results": {"notes": ["Within 1.5 eV of the Fermi level the density of states, per eV and atom and averaged over about 0.1 eV, is highest (1.06) at −1.05 eV. It stays above half of that from −1.28 to −0.12 eV. Within 1.5 eV of the Fermi level it is lowest (0.12) at +0.35 eV.", "The remaining notes are on the crystal's structure and ground state.", "Its volume ends 8% larger than in the measured structure from which it began, which is beyond the usual error.", "The crystal lies 47 meV per atom above another structure of this formula, a measured one (COD 1537894) in space group C2/m.", "A non-collinear magnetic order, of which none was calculated, is likely to be lower.", "In its magnetic order, a distortion strains the crystal by up to 0.8% and shifts atoms by up to 0.04 Å, which is averaged out in the structure that is given.", "The ground state's bands, in r²SCAN, touch or overlap only slightly, and that functional can close a real gap."]}, "run_times": {"this_property": ["Our DFT code, r²SCAN single point with density of states (28 atoms, 150 k-points, 704-point k-mesh for the density of states, spin-polarised): 3.5 min on 16 vCPUs (AMD EPYC)."]}}